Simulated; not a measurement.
{"conductor": "Os2Al3 (Os2Al3 type)", "space_group": "I4/mmm (139)", "shape": "a free-standing (101) film with both faces ending in Al that, as cut, lies 0.59 Å above the next layer, of Al", "atoms_in_the_bare_cut's_repeat": "Al7Os4", "nominal_thickness_nm_at_r²SCAN's_lattice": 0.67, "series": ["The (101) films of Os2Al3 (Os2Al3 type) with both faces ending in Al that, as cut, lies 0.59 Å above the next layer, of Al", "Conductors' bare films of about 0.7 nm in thickness"], "about": "The ballistic conductance counts the channels that are open along the current, with the atoms at rest. It's the most that this perfect periodic structure could pass, with ideal contacts, and isn't a resistivity: a real line conducts far less once it's longer than a mean free path, and roughness can scatter its surface's states most.", "method": "Plane-wave PAW DFT in VASP, in r²SCAN, PBEsol, RPBE and PBEsol+SOC, at 450 eV, with the datasets Al and Os, about 15 Å of vacuum and no dipole correction. The structure is r²SCAN's, and in PBEsol and RPBE it's scaled evenly to that method's own bulk volume, without being relaxed again. PBEsol+SOC adds spin–orbit coupling to PBEsol's converged potential, without further self-consistency. The self-consistent run, which gives the work function, has a Gaussian smearing of 0.06 eV, and k-points that span 60 Å or more. In its fixed potential we took the bands and their slopes at 920 k-points in r²SCAN, on a mesh that is 3 times as fine near the Fermi level. Our own script then continued each level linearly across its cell of that mesh, found the chemical potential at 300 K, and averaged the number of open channels over the electrons' energies. The bulk's values are calculated likewise, along the same direction. The nominal thickness is that of a layer that holds the conductor's atoms at the bulk's mean volume for an atom. The excess energy is at 0 K, over as much of the bulk crystal as its atoms make, with the rest as Al metal. That is a lower bound, as the conductor may form a richer compound before it can stand beside that element. 1 fΩ m² is 10⁻¹⁵ Ω m², and one quantum is 77.5 µS.", "structure_found_by": "It's a flat cut through the crystal. It keeps r²SCAN's bulk lattice along its plane, in the shortest repeat. PBEsol relaxed all its atoms, both as cut and from a shaken start with no symmetry. The shaken one ended no lower, to within 5 meV, so r²SCAN then relaxed the other. Longer repeats and other packings weren't searched, so it needn't be the lowest form, and a real film might reconstruct or break up. r²SCAN's relaxation has 0.1 eV of smearing, and k-points that span 40 Å or more. With those it also tried a start with parallel moments and one with mixed signs. No moment of 0.1 μB stayed that lowers the cell by 3 meV, so the final runs start with no spin.", "tests": "Our sums gave free electrons' exact conductance within 1% in one, two and three dimensions, but they can miscount at a node or a small gap, usually upwards, unless the mesh there is very fine. Several metals' bulk conductances are within about 1% of those that a second code, our DFT code, gave by another method, and CoSi's and CuAl2's within 3%. A finer mesh moved most tested bulks' by at most about 1%. In seven films, of Cu, Ru, Mo, NiAl, MoP, CoSi and NbAs, a cutoff of 600 eV, 5 Å more vacuum, denser k-points or a finer mesh for the bands moved r²SCAN's conductance by at most 1.1%, its excess energy by 0.4% and its work function by 0.03 eV (0.7%). ", "lab_check": "The conductance hasn't been checked against measurements. The work functions missed our check, on 24 clean faces of ten elements, in films of 1.5 nm or more, against Derry, Kern and Worth's recommended values (as arXiv:1902.07811 quotes them). On average r²SCAN's were 0.28 eV (5.9%) off, PBEsol's 0.20 eV (4.2%) and RPBE's 0.41 eV (8.7%), mostly too low, where our mark was 5%. Their changes between faces were 38 to 43% off, against a mark of 35%, though about 89% had the right sign.", "results": {"r²SCAN": {"ballistic_conductance_along": {"[010]": {"in_quanta_of_2e2_over_h_per_nm_of_width": 4.91, "per_area_of_the_cross_section_per_fOhm_m2": 0.57, "the_bulk's_per_fOhm_m2": 0.534, "over_the_bulk's": 1.07, "quanta_with_the_chemical_potential_shifted_by_eV": {"-0.2": 5.12, "-0.1": 6.25, "+0.1": 4.22, "+0.2": 4.1}, "conductivity_over_the_bulk's_if_all_states_had_one_lifetime": 0.598}, "[1-1-1]": {"in_quanta_of_2e2_over_h_per_nm_of_width": 3.58, "per_area_of_the_cross_section_per_fOhm_m2": 0.415, "the_bulk's_per_fOhm_m2": 0.3, "over_the_bulk's": 1.38, "quanta_with_the_chemical_potential_shifted_by_eV": {"-0.2": 3.61, "-0.1": 4.07, "+0.1": 3.23, "+0.2": 3.0}, "conductivity_over_the_bulk's_if_all_states_had_one_lifetime": 1.3}}, "density_of_states_at_the_chemical_potential_per_eV_and_atom_of_the_conductor": 0.452, "the_bulk's_density_of_states": 0.296, "work_function_eV": 3.9, "excess_energy_eV_per_atom": 0.47, "excess_energy_per_nominal_surface_J_m2": 1.84}, "PBEsol": {"lengths_scaled_by": 0.9995, "ballistic_conductance_along": {"[010]": {"in_quanta_of_2e2_over_h_per_nm_of_width": 5.27, "per_area_of_the_cross_section_per_fOhm_m2": 0.612, "the_bulk's_per_fOhm_m2": 0.558, "over_the_bulk's": 1.1, "quanta_with_the_chemical_potential_shifted_by_eV": {"-0.2": 4.89, "-0.1": 6.25, "+0.1": 4.25, "+0.2": 4.02}, "conductivity_over_the_bulk's_if_all_states_had_one_lifetime": 0.589}, "[1-1-1]": {"in_quanta_of_2e2_over_h_per_nm_of_width": 3.89, "per_area_of_the_cross_section_per_fOhm_m2": 0.452, "the_bulk's_per_fOhm_m2": 0.31, "over_the_bulk's": 1.46, "quanta_with_the_chemical_potential_shifted_by_eV": {"-0.2": 3.63, "-0.1": 4.1, "+0.1": 3.43, "+0.2": 3.0}, "conductivity_over_the_bulk's_if_all_states_had_one_lifetime": 1.35}}, "density_of_states_at_the_chemical_potential_per_eV_and_atom_of_the_conductor": 0.555, "the_bulk's_density_of_states": 0.339, "work_function_eV": 3.91, "excess_energy_eV_per_atom": 0.481, "excess_energy_per_nominal_surface_J_m2": 1.89}, "RPBE": {"lengths_scaled_by": 1.0121, "ballistic_conductance_along": {"[010]": {"in_quanta_of_2e2_over_h_per_nm_of_width": 5.06, "per_area_of_the_cross_section_per_fOhm_m2": 0.58, "the_bulk's_per_fOhm_m2": 0.537, "over_the_bulk's": 1.08, "quanta_with_the_chemical_potential_shifted_by_eV": {"-0.2": 4.76, "-0.1": 6.04, "+0.1": 4.17, "+0.2": 3.91}, "conductivity_over_the_bulk's_if_all_states_had_one_lifetime": 0.587}, "[1-1-1]": {"in_quanta_of_2e2_over_h_per_nm_of_width": 3.8, "per_area_of_the_cross_section_per_fOhm_m2": 0.436, "the_bulk's_per_fOhm_m2": 0.299, "over_the_bulk's": 1.46, "quanta_with_the_chemical_potential_shifted_by_eV": {"-0.2": 3.55, "-0.1": 4.04, "+0.1": 3.38, "+0.2": 2.82}, "conductivity_over_the_bulk's_if_all_states_had_one_lifetime": 1.37}}, "density_of_states_at_the_chemical_potential_per_eV_and_atom_of_the_conductor": 0.561, "the_bulk's_density_of_states": 0.349, "work_function_eV": 3.79, "excess_energy_eV_per_atom": 0.408, "excess_energy_per_nominal_surface_J_m2": 1.56}, "PBEsol+SOC": {"lengths_scaled_by": 0.9995, "ballistic_conductance_along": {"[010]": {"in_quanta_of_2e2_over_h_per_nm_of_width": 5.2, "per_area_of_the_cross_section_per_fOhm_m2": 0.604, "the_bulk's_per_fOhm_m2": 0.565, "over_the_bulk's": 1.07, "quanta_with_the_chemical_potential_shifted_by_eV": {"-0.2": 3.96, "-0.1": 5.05, "+0.1": 4.23, "+0.2": 4.06}, "conductivity_over_the_bulk's_if_all_states_had_one_lifetime": 0.68}, "[1-1-1]": {"in_quanta_of_2e2_over_h_per_nm_of_width": 3.24, "per_area_of_the_cross_section_per_fOhm_m2": 0.376, "the_bulk's_per_fOhm_m2": 0.288, "over_the_bulk's": 1.3, "quanta_with_the_chemical_potential_shifted_by_eV": {"-0.2": 2.9, "-0.1": 3.12, "+0.1": 2.64, "+0.2": 2.1}, "conductivity_over_the_bulk's_if_all_states_had_one_lifetime": 1.1}}, "density_of_states_at_the_chemical_potential_per_eV_and_atom_of_the_conductor": 0.617, "the_bulk's_density_of_states": 0.395}}, "agreement_on_the_conductance_per_area": {"[010]": {"range_across_methods_as_percent_of_their_mean": 7, "it_is": "above the bulk's in every method"}, "[1-1-1]": {"range_across_methods_as_percent_of_their_mean": 18, "it_is": "above the bulk's in every method"}}, "inside_the_film": {"about": "In r²SCAN. The shares of the conductance along [010] weigh each state by its projections on the atoms' spheres, which favour d orbitals.", "layers": 11, "spacings_of_the_top_layers_in_the_bulk_and_here_A": [[0.594, 0.32], [0.598, 0.648], [0.648, 0.428]], "percent_of_the_conductance_by_layer_from_the_top": [["Al", 1.5], ["Al", 3.0], ["Os", 29.3], ["Os", 14.2], ["Al", 1.6], ["Al", 0.9], ["Al", 1.6], ["Os", 14.2], ["Os", 29.3], ["Al", 3.0], ["Al", 1.5]]}, "structure_in_r²SCAN": {"repeat_A": [[3.1062, 0.0, 0.0], [1.5531, 7.2484, 0.0]], "currents'_directions": {"[010]": [1.0, 0.0, 0.0], "[1-1-1]": [0.21, 0.978, 0.0]}, "atoms_A": [["Al", 3.106, 1.189, 7.816], ["Al", 3.106, 4.267, 8.136], ["Os", 3.106, 6.761, 8.784], ["Os", 1.553, 2.606, 9.211], ["Al", 1.553, 5.229, 10.012], ["Al", 3.106, 0.666, 10.55], ["Al", 3.106, 3.351, 11.088], ["Os", 3.106, 5.974, 11.889], ["Os", 1.553, 1.819, 12.316], ["Al", 1.553, 4.313, 12.964], ["Al", 0.0, 0.142, 13.284]]}, "run_times": ["r²SCAN relaxation of a bulk crystal, in VASP, 4 runs (1 to 5 atoms): 12 to 587 s each on 16 vCPUs (AMD EPYC, Intel Xeon).", "r²SCAN bands of a bulk crystal, in VASP (5 atoms): 2,963 s on 32 vCPUs (AMD EPYC).", "PBEsol relaxation of a bulk crystal, in VASP, 4 runs (1 to 5 atoms): 6 to 147 s each on 16 vCPUs (AMD EPYC).", "PBEsol bands of a bulk crystal, in VASP (5 atoms): 611 s on 32 vCPUs (AMD EPYC).", "RPBE relaxation of a bulk crystal, in VASP, 4 runs (1 to 5 atoms): 6 to 230 s each on 16 vCPUs (AMD EPYC).", "RPBE bands of a bulk crystal, in VASP (5 atoms): 566 s on 32 vCPUs (AMD EPYC).", "PBEsol bands with spin–orbit coupling of a bulk crystal, in VASP (5 atoms): 3,142 s on 32 vCPUs (Intel Xeon).", "PBEsol relaxation of a film, in VASP, 2 runs (11 atoms): 318 to 433 s each on 16 vCPUs (AMD EPYC).", "r²SCAN relaxation of a film, in VASP (11 atoms): 465 s on 16 vCPUs (AMD EPYC).", "r²SCAN single point of a film, in VASP, 2 runs (11 atoms): 432 to 666 s each on 16 vCPUs (Intel Xeon).", "r²SCAN bands of a film, in VASP (11 atoms): 5,197 s on 16 vCPUs (AMD EPYC).", "r²SCAN single point of a bulk crystal, in VASP, 2 runs (1 to 5 atoms): 20 to 1,737 s each on 16 vCPUs (AMD EPYC, Intel Xeon).", "PBEsol bands of a film, in VASP (11 atoms): 2,085 s on 16 vCPUs (AMD EPYC).", "PBEsol single point of a bulk crystal, in VASP, 2 runs (1 to 5 atoms): 5 to 833 s each on 16 vCPUs (AMD EPYC).", "RPBE bands of a film, in VASP (11 atoms): 2,777 s on 16 vCPUs (AMD EPYC).", "RPBE single point of a bulk crystal, in VASP, 2 runs (1 to 5 atoms): 37 to 1,026 s each on 16 vCPUs (AMD EPYC).", "PBEsol bands with spin–orbit coupling of a film, in VASP (11 atoms): 9,208 s on 16 vCPUs (AMD EPYC)."]}